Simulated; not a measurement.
{"formula": "Ge2S3", "space_group": "Pnma", "property": "point defect", "of": {"defect": "O on S's site", "site": ["S", "4c", 0.2664, 0.25, 0.709]}, "method": {"name": "HSE06 supercell at one k-point, with the atoms held where r²SCAN+rVV10 left them after a search in PBEsol, and corrected for its size", "program": "VASP 6.6.1, with our DFT code for the band gap and the permittivities, and pydefect 0.10.1 for the correction"}, "notes": ["Charges from +2 to −2 were calculated, in a supercell of 80 atoms whose images lie 11.2 Å apart. There, at one mean-value k-point, away from Γ, VASP relaxed 19 defect structures with PBEsol, and then, with r²SCAN+rVV10, the best at each charge that the defect held. A relaxation stops, often at its first step in the second functional, once it is predicted to gain under 4 meV more in the first or 8 meV in the second, and that gain is counted. One that runs out of steps may have up to 50 meV left. The size correction (after Kumagai and Oba) uses a static permittivity of 13 to 21 by axis. Of three sites it is on the one that is lowest at a charge of 0, by 0.08 and 0.17 eV in PBEsol. Its other charges were started only there, and on another site its levels may differ.", "VASP then ran HSE06 on one of the defect's structures and on the perfect cell, with the atoms held. Those are the states that were stable in r²SCAN or might become so, and the hybrid hasn't tested any other charge. The valence-band top is the perfect cell's highest level, moved by r²SCAN's step from its k-point to the true top, and the gap of 1.0 eV is HSE06's by our DFT code.", "An electron that might trap itself beside it wasn't sought. Only the nearest neighbours are listed, so longer bonds may be left out."], "caution": "The crystal's structure or ground state is in some doubt; see the notes after the results.", "structure": {"cell": {"a": 8.741, "b": 3.472, "c": 13.639}, "sites": [["Ge", "4c", 0.0546, 0.25, 0.1631], ["Ge", "4c", 0.1523, 0.25, 0.5518], ["S", "4c", 0.025, 0.25, 0.3962], ["S", "4c", 0.1759, 0.25, -0.0011], ["S", "4c", 0.2664, 0.25, 0.709]], "relaxed_in": "r²SCAN+rVV10", "starting_structure": "a guess, made by putting other elements into another crystal's structure, and relaxing or resizing it with learned potentials"}, "values": {"host_band_gap_eV": 0.99, "stable_charges": [0], "transition_levels": []}, "ground_state": {"method": "r²SCAN+rVV10", "program": "our DFT code", "energy_above_hull_meV_per_atom": 83, "magnetic_order": "none"}, "notes_on_the_results": {"notes": ["The defect is neutral at every Fermi level, with no level found in the gap. No positive state was found to be stable in the gap. No negative state was found to be stable in the gap.", "Counting from the valence-band top, the study from r²SCAN+rVV10's energies, in the same gap, has no level in the gap.", "At a charge of 0, it has 3 Ge at 1.94 to 2.00 Å, where S had 3 Ge at 2.37 to 2.42 Å, and lies 0.7 Å off the site.", "The remaining notes are on the crystal's structure and ground state.", "At its size, the gap in r²SCAN+rVV10 is typically 20 to 40% too narrow, by our tests, and can be under half the real one."], "on_the_method": {"known_error": "This sort of defect wasn't checked systematically, but donors' levels deeper than 0.1 eV were 0.3 eV from measured ones on average, and anion vacancies' 0.5 eV."}}, "run_times": {"this_property": ["Our DFT code, r²SCAN single point, 2 runs (20 atoms): 10 s (20 k-points) and 21 s (96 k-points) on 4 vCPUs.", "Our DFT code, r²SCAN single point with band energies, 2 runs (20 atoms, 60 k-points): 8 s (bands at 26 k-points) and 14 s (bands at 85 k-points) on 16 vCPUs (AMD EPYC).", "Our DFT code, r²SCAN single point with band energies (20 atoms, 60 k-points, bands at 7 k-points): 15 s on 4 vCPUs (AMD EPYC).", "Our DFT code, HSE06 single point with band energies (20 atoms, 32 k-points, bands at 5 k-points): 3.5 min on 32 vCPUs (AMD EPYC).", "Our DFT code, r²SCAN single point with band energies (20 atoms, 72 k-points, bands at 4 k-points): 23 s on 4 vCPUs (Intel Xeon).", "Our DFT code, r²SCAN DFPT Γ-point phonons, permittivity and Born charges with their ground state (20 atoms, 96 k-points, further k-points of its own for the field's response): 1.8 min on 16 vCPUs (AMD EPYC).", "pydefect, finite-size charge corrections, 14 runs: 2 to 3 s each on 4 vCPUs, summing to 33 s.", "Its runs, timed or not, include those on the perfect crystal, and the semilocal search for the defect's structures."]}}